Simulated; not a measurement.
{"formula": "C13H15N3O5", "space_group": "P-1", "property": "electric field gradients and quadrupole couplings", "method": {"name": "r²SCAN+rVV10", "program": "dft", "known_error": "In our tests on 74 crystals, 83 quadrupole couplings of various elements lay typically 10% from the measured ones, and within 25% four times in five, though small ones can be far off."}, "notes": ["The gradients are for atoms at rest. Vzz is the tensor's principal value of largest size. A coupling is the size of eQVzz/h, for the isotope's tabulated quadrupole moment Q (Stone, IAEA, INDC(NDS)-0833, 2021). A site's number counts its element's sites in the structure's order.", "Our tests had no ²H, and no ¹⁴N in a molecule. Where water or a CH₃, NH₃ or NH₄ group turns, a measured coupling is an average, and can be far smaller.", "The remaining notes are on the crystal's structure and ground state.", "In a crystal of molecules, the gap in r²SCAN+rVV10 was typically 35 to 45% narrower than by G₀W₀ in our tests."], "caution": "Some of these results are doubtful; see the notes after them.", "values": {"sites": {"C1": {"Vzz_1e21_V_per_m2": 3.71, "asymmetry": 0.32}, "C2": {"Vzz_1e21_V_per_m2": 3.17, "asymmetry": 0.58}, "C3": {"Vzz_1e21_V_per_m2": 2.19, "asymmetry": 0.56}, "C4": {"Vzz_1e21_V_per_m2": 1.2, "asymmetry": 0.73}, "C5": {"Vzz_1e21_V_per_m2": 3.52, "asymmetry": 0.18}, "C6": {"Vzz_1e21_V_per_m2": 3.92, "asymmetry": 0.11}, "C7": {"Vzz_1e21_V_per_m2": 3.26, "asymmetry": 0.82}, "C8": {"Vzz_1e21_V_per_m2": -0.57, "asymmetry": 0.38}, "C9": {"Vzz_1e21_V_per_m2": 3.39, "asymmetry": 0.83}, "C10": {"Vzz_1e21_V_per_m2": 3.45, "asymmetry": 0.77}, "C11": {"Vzz_1e21_V_per_m2": 3.16, "asymmetry": 0.07}, "C12": {"Vzz_1e21_V_per_m2": 0.47, "asymmetry": 0.87}, "C13": {"Vzz_1e21_V_per_m2": -3.7, "asymmetry": 0.2}, "H1": {"Vzz_1e21_V_per_m2": 3.0, "asymmetry": 0.19, "isotope": "2H", "quadrupole_coupling_size_MHz": 0.207, "highest_NQR_line_MHz": 0.165}, "H2": {"Vzz_1e21_V_per_m2": 2.81, "asymmetry": 0.05, "isotope": "2H", "quadrupole_coupling_size_MHz": 0.194, "highest_NQR_line_MHz": 0.148}, "H3": {"Vzz_1e21_V_per_m2": 2.94, "asymmetry": 0.08, "isotope": "2H", "quadrupole_coupling_size_MHz": 0.203, "highest_NQR_line_MHz": 0.156}, "H4": {"Vzz_1e21_V_per_m2": 2.86, "asymmetry": 0.04, "isotope": "2H", "quadrupole_coupling_size_MHz": 0.198, "highest_NQR_line_MHz": 0.15}, "H5": {"Vzz_1e21_V_per_m2": 3.09, "asymmetry": 0.18, "isotope": "2H", "quadrupole_coupling_size_MHz": 0.214, "highest_NQR_line_MHz": 0.17}, "H6": {"Vzz_1e21_V_per_m2": 3.53, "asymmetry": 0.19, "isotope": "2H", "quadrupole_coupling_size_MHz": 0.244, "highest_NQR_line_MHz": 0.195}, "H7": {"Vzz_1e21_V_per_m2": 3.63, "asymmetry": 0.13, "isotope": "2H", "quadrupole_coupling_size_MHz": 0.251, "highest_NQR_line_MHz": 0.196}, "H8": {"Vzz_1e21_V_per_m2": 1.52, "asymmetry": 0.25, "isotope": "2H", "quadrupole_coupling_size_MHz": 0.105, "highest_NQR_line_MHz": 0.085}, "H9": {"Vzz_1e21_V_per_m2": 2.78, "asymmetry": 0.07, "isotope": "2H", "quadrupole_coupling_size_MHz": 0.192, "highest_NQR_line_MHz": 0.147}, "H10": {"Vzz_1e21_V_per_m2": 3.24, "asymmetry": 0.2, "isotope": "2H", "quadrupole_coupling_size_MHz": 0.224, "highest_NQR_line_MHz": 0.179}, "H11": {"Vzz_1e21_V_per_m2": 2.76, "asymmetry": 0.05, "isotope": "2H", "quadrupole_coupling_size_MHz": 0.19, "highest_NQR_line_MHz": 0.145}, "H12": {"Vzz_1e21_V_per_m2": 2.81, "asymmetry": 0.07, "isotope": "2H", "quadrupole_coupling_size_MHz": 0.194, "highest_NQR_line_MHz": 0.149}, "H13": {"Vzz_1e21_V_per_m2": 2.91, "asymmetry": 0.1, "isotope": "2H", "quadrupole_coupling_size_MHz": 0.201, "highest_NQR_line_MHz": 0.156}, "H14": {"Vzz_1e21_V_per_m2": 2.04, "asymmetry": 0.25, "isotope": "2H", "quadrupole_coupling_size_MHz": 0.141, "highest_NQR_line_MHz": 0.115}, "H15": {"Vzz_1e21_V_per_m2": 3.65, "asymmetry": 0.1, "isotope": "2H", "quadrupole_coupling_size_MHz": 0.252, "highest_NQR_line_MHz": 0.196}, "O1": {"Vzz_1e21_V_per_m2": -13.7, "asymmetry": 0.63, "isotope": "17O", "quadrupole_coupling_size_MHz": 8.48, "highest_NQR_line_MHz": 2.39}, "O2": {"Vzz_1e21_V_per_m2": 12.3, "asymmetry": 0.13, "isotope": "17O", "quadrupole_coupling_size_MHz": 7.64, "highest_NQR_line_MHz": 2.28}, "O3": {"Vzz_1e21_V_per_m2": -13.0, "asymmetry": 0.84, "isotope": "17O", "quadrupole_coupling_size_MHz": 8.08, "highest_NQR_line_MHz": 2.19}, "O4": {"Vzz_1e21_V_per_m2": -11.8, "asymmetry": 0.64, "isotope": "17O", "quadrupole_coupling_size_MHz": 7.33, "highest_NQR_line_MHz": 2.06}, "O5": {"Vzz_1e21_V_per_m2": 13.2, "asymmetry": 0.6, "isotope": "17O", "quadrupole_coupling_size_MHz": 8.19, "highest_NQR_line_MHz": 2.32}, "N1": {"Vzz_1e21_V_per_m2": -5.55, "asymmetry": 0.4, "Vzz_axis": "at 88° to the line to its nearest atom, an H", "isotope": "14N", "quadrupole_coupling_size_MHz": 2.74, "highest_NQR_line_MHz": 2.33}, "N2": {"Vzz_1e21_V_per_m2": -7.88, "asymmetry": 0.22, "Vzz_axis": "at 60° to its shortest bond (to C)", "isotope": "14N", "quadrupole_coupling_size_MHz": 3.9, "highest_NQR_line_MHz": 3.14}, "N3": {"Vzz_1e21_V_per_m2": -7.9, "asymmetry": 0.28, "Vzz_axis": "along a", "isotope": "14N", "quadrupole_coupling_size_MHz": 3.9, "highest_NQR_line_MHz": 3.2}}}, "structure": {"cell": {"a": 6.602, "b": 7.004, "c": 14.701, "alpha": 96.13, "beta": 97.74, "gamma": 105.36}, "sites": [["C", "2i", 0.1243, 0.1029, 0.1391], ["C", "2i", 0.1874, 0.0401, 0.3013], ["C", "2i", 0.1922, 0.1793, 0.2399], ["C", "2i", 0.2033, 0.4908, 0.7279], ["C", "2i", 0.2055, 0.5988, 0.6553], ["C", "2i", 0.2531, 0.3816, 0.2768], ["C", "2i", 0.265, 0.5898, 0.8207], ["C", "2i", 0.2678, 0.8088, 0.6701], ["C", "2i", 0.2744, 0.9278, 0.5953], ["C", "2i", 0.2871, 0.2867, 0.428], ["C", "2i", 0.3005, 0.4357, 0.3724], ["C", "2i", 0.3256, 0.8001, 0.8371], ["C", "2i", 0.3265, 0.9071, 0.7633], ["H", "2i", 0.0872, 0.176, 0.0106], ["H", "2i", 0.1451, 0.8817, 0.2745], ["H", "2i", 0.1559, 0.329, 0.7146], ["H", "2i", 0.1558, 0.5214, 0.5846], ["H", "2i", 0.2048, 0.3833, 0.0967], ["H", "2i", 0.1998, 0.3334, 0.8785], ["H", "2i", 0.1919, 0.7418, 0.0958], ["H", "2i", 0.2245, 0.9361, 0.4638], ["H", "2i", 0.2599, 0.4961, 0.2322], ["H", "2i", 0.2868, 0.5521, 0.9581], ["H", "2i", 0.3196, 0.3191, 0.503], ["H", "2i", 0.3448, 0.5912, 0.4037], ["H", "2i", 0.3707, 0.8797, 0.9076], ["H", "2i", 0.3771, 0.1518, 0.7164], ["H", "2i", 0.4203, 0.7322, 0.1256], ["O", "2i", 0.0446, 0.9184, 0.1128], ["O", "2i", 0.2151, 0.8322, 0.5101], ["O", "2i", 0.2856, 0.6573, 0.0862], ["O", "2i", 0.3347, 0.1155, 0.6113], ["O", "2i", 0.3829, 0.1089, 0.7807], ["N", "2i", 0.1478, 0.2318, 0.0788], ["N", "2i", 0.2335, 0.0918, 0.393], ["N", "2i", 0.2685, 0.4828, 0.892]], "relaxed_in": "r²SCAN+rVV10", "starting_structure": "a measured one from the Crystallography Open Database"}, "ground_state": {"method": "r²SCAN+rVV10", "program": "dft", "energy_above_hull_meV_per_atom": 153, "magnetic_order": "none"}, "notes_on_the_results": {"notes": ["By Löwdin's projections, N1's p orbital along the axis of Vzz holds 1.60 electrons, and the two across it 1.30 each on average; N2's p orbital along the axis of Vzz holds 1.53 electrons, and the two across it 1.18 each on average; N3's p orbital along the axis of Vzz holds 1.69 electrons, and the two across it 1.28 each on average. These counts move charge from anions to cations, so they compare only between sites with like neighbours, and to about 0.03 electron. In our tests such counts followed large changes of a gradient, but not always those of about 10%.", "Where the asymmetry is near 1, Vzz's sign and axis say little."]}, "run_times": {"this_property": ["r²SCAN+rVV10 single point with electric field gradients (72 atoms, 72 k-points): 30 s on 16 vCPUs (Intel Xeon).", "r²SCAN+rVV10 single point (72 atoms, 72 k-points): 31 s on 16 vCPUs (AMD EPYC).", "Together these used 16 vCPU-minutes."]}}